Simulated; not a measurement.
{"formula": "CsY(BH4)4", "space_group": "I4_1/a", "property": "large polarons", "method": {"name": "r²SCAN, by Fröhlich's model and Feynman's solution of it, from the band masses, the Born charges and the vibrations at Γ", "program": "dft", "known_error": "In our tests on six simple semiconductors and halides, the electrons' coupling lay within 20% of the value that follows from measurements in five (listed by Devreese, arXiv:cond-mat/0004497) and was half of it in CuCl (whose measured phonon we took from memory), and holes, edges of d or f bands and compounds of Pb, Bi or Po weren't tested."}, "notes": ["Masses are in electron masses, at the polar phonons' energy from each band edge, and α is the Fröhlich coupling. The model leaves out short-range forces, which can trap a carrier whatever its α.", "Here k is in the reciprocal vectors of the cell that is given.", "The remaining notes are on the crystal's structure and ground state.", "The gap in r²SCAN is typically 20 to 30% too narrow, by our tests."], "caution": "Some of these results are doubtful; see the notes after them.", "structure": {"origin_choice": 2, "cell": {"a": 7.576, "c": 18.629}, "sites": [["Cs", "4a", 0, 0.25, 0.125], ["Y", "4b", 0, 0.25, 0.625], ["B", "16f", 0.1124, -0.0022, 0.6962], ["H", "16f", 0.0435, 0.4712, 0.7099], ["H", "16f", 0.1203, 0.4681, 0.369], ["H", "16f", 0.1271, 0.0801, 0.9805], ["H", "16f", 0.1151, 0.446, 0.543]], "relaxed_in": "r²SCAN", "starting_structure": "a calculated one from the Materials Project"}, "values": {"electron_frohlich_coupling": null, "electron_polaron_binding_meV": null, "electron_polaron_mass_m_e": null, "hole_frohlich_coupling": null, "hole_polaron_binding_meV": null, "hole_polaron_mass_m_e": null, "mean_longitudinal_polar_phonon_meV": null}, "ground_state": {"method": "r²SCAN", "program": "dft", "energy_above_hull_meV_per_atom": 0, "magnetic_order": "none"}, "notes_on_the_results": {"notes": ["A vibration at Γ is imaginary, at 132i cm⁻¹, so the crystal would distort. That vibration's kinetic energy is 99% H.", "ε∞ is 2.37. What follows is for the undistorted crystal, and leaves out any vibration that stays imaginary with the long wave's own field. By the others, 1/ε∞ − 1/ε₀, as a mean over directions, is 0.238. The longitudinal polar modes that screen most lie between 7 and 55 meV. One mean stands for them only roughly. Of all this, only ε∞ counts as a value.", "Electrons, at the zone-boundary point k = (0, 0, 1): the conductivity mass is 2.4, and α uses ⟨√m⟩² = 2.6, over 2 bands. Summed over the polar modes, α is 12.47, and with a mean phonon of 18 meV the length √(ħ/2mω) is 9.0 Å. The polaron is bound by 344 meV, and its mass is 3700. With the band's anisotropy, the coupling is taken to add to the polaron's mass as α = 17.51 would in a round band. The bands' mixing, which is left out, would make the polaron heavier. By direction and band, the masses run from about 0.96 to 13 or more, so one mass stands for them only roughly. The polaron's binding and mass are unsure, since so strongly coupled a carrier may well trap itself and hop, which a large polaron's model doesn't describe. Another valley at a point near k = (0.38, 0.52, 0), 0.13 eV further from the gap, is left out. None of these numbers for the electrons counts as a value, since the crystal would distort.", "Holes, at a point near k = (0.22, 0.08, 0): the conductivity mass is 5.0, and α uses ⟨√m⟩² = 5.7. Summed over the polar modes, α is 18.03, and with a mean phonon of 18 meV the length √(ħ/2mω) is 6.1 Å. The polaron is bound by 672 meV, and its mass is 12000. By direction and band, the masses run from about 3.7 to 14 or more, so one mass stands for them only roughly. The polaron's binding and mass are unsure, since so strongly coupled a carrier may well trap itself and hop, which a large polaron's model doesn't describe. None of these numbers for the holes counts as a value, since the crystal would distort, and since in r²SCAN another valley at the zone-boundary point k = (0, 0, 1), or a flat stretch of the band, lies within 0.05 eV of their edge, and the model leaves that out."]}, "run_times": {"this_property": ["r²SCAN DFPT Γ-point phonons, permittivity and Born charges with their ground state (44 atoms, 3×3×3 k-mesh, further k-points of its own for the field's response): 47 s on 16 vCPUs (AMD EPYC).", "r²SCAN single point with band energies, 7 runs (44 atoms, 3×3×3 k-mesh): from 4 s (bands at 3 k-points) to 20 s (bands at 197 k-points) on 16 vCPUs (AMD EPYC), summing to 62 s.", "r²SCAN single point with band energies (44 atoms, 3×3×3 k-mesh, bands at 1 k-point): 10 s on 4 vCPUs (AMD EPYC).", "Together these used 30 vCPU-minutes."]}}